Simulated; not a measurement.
{"formula": "Ca6HfS8", "space_group": "Fm-3m", "property": "phonon spectrum", "method": {"name": "harmonic phonons by finite displacements in r²SCAN", "program": "The DFT code for the forces and phonopy 4.13 for the interpolation, with our own scripts for the force constants and sums", "known_error": "In our tests of r²SCAN on insulators without moments, the highest optical frequency at Γ, without any longitudinal shift, was typically 1.3% from the measured one (91 crystals) and the entropy at 298 K 1.2% (62), with nine in ten within about 6 and 4%, but one soft polar mode was 30% too low."}, "notes": ["The force constants are from frozen waves at 3 distinct wavevectors, on a superlattice that is at least 15 Å across.", "The LO–TO splitting is from Born charges and ε∞ found by perturbation theory with r²SCAN.", "The optical frequencies at Γ are without the shift of the longitudinal modes.", "The sums over the modes are given whether or not the crystal survives to each temperature, and leave out anharmonicity and thermal expansion.", "An instability between the calculated wavevectors could be missed, as could a weak one to a uniform strain.", "The Debye temperature is that of a Debye spectrum with the same mean frequency, and can lie far from the usual one, which rests on the sound waves.", "The dispersion's lines are in the reciprocal axes of the conventional cell, and run from Γ up to the wave that doubles the primitive cell. A point with * is interpolated, which is least sure for the lowest branches, and can make a real mode imaginary. At ζ = 0 the longitudinal modes have their shift for that direction.", "The values leave out spin–orbit coupling.", "The remaining notes are on the crystal's structure and ground state.", "The gap in r²SCAN is typically 20 to 30% too narrow, by our tests."], "structure": {"cell": {"a": 11.3}, "sites": [["Ca", "24d", 0, 0.25, 0.25], ["Hf", "4a", 0, 0, 0], ["S", "8c", 0.25, 0.25, 0.25], ["S", "24e", 0.2283, 0, 0]], "relaxed_in": "r²SCAN", "starting_structure": "a calculated one, made by putting other elements into a structure from the Materials Project or the Crystallography Open Database and relaxing it with the learned potential PET-OMat"}, "values": {"has_imaginary_modes": false, "highest_frequency_cm-1": 347, "optical_frequencies_at_gamma_cm-1": [95, 95, 95, 109, 109, 109, 161, 161, 161, 162, 162, 162, 174, 174, 205, 205, 205, 209, 209, 209, 216, 216, 216, 233, 233, 244, 244, 244, 248, 248, 248, 264, 264, 264, 270, 270, 270, 282, 282, 282, 288, 309], "highest_longitudinal_frequency_at_gamma_cm-1": 347, "frequencies_at_zone_boundary_cm-1": {"L": [64, 64, 88, 114, 115, 115, 115, 115, 138, 149, 160, 160, 169, 169, 173, 173, 175, 197, 197, 197, 209, 209, 218, 224, 227, 227, 234, 234, 234, 240, 240, 244, 244, 253, 256, 257, 257, 261, 269, 269, 280, 280, 305, 330, 336], "X": [71, 71, 78, 78, 90, 121, 121, 134, 134, 139, 148, 165, 165, 171, 181, 192, 192, 194, 200, 207, 207, 208, 220, 231, 233, 234, 234, 236, 236, 236, 243, 254, 254, 254, 255, 259, 259, 271, 271, 277, 277, 285, 286, 290, 317]}, "dispersion_cm-1": {"(ζ, 0, 0)": {"ζ = 0": [0, 0, 0, 95, 95, 95, 109, 109, 109, 161, 161, 161, 162, 162, 165, 174, 174, 205, 205, 205, 209, 209, 216, 216, 216, 227, 233, 233, 244, 244, 244, 248, 248, 263, 264, 264, 270, 270, 270, 282, 282, 282, 288, 309, 347], "ζ = 1/2*": [46, 46, 72, 91, 91, 113, 113, 126, 137, 149, 149, 156, 163, 163, 168, 173, 191, 202, 202, 207, 210, 210, 227, 227, 228, 231, 233, 237, 241, 241, 244, 247, 247, 253, 254, 254, 256, 264, 266, 266, 291, 291, 299, 310, 333], "ζ = 1": [71, 71, 78, 78, 90, 121, 121, 134, 134, 139, 148, 165, 165, 171, 181, 192, 192, 194, 200, 207, 207, 208, 220, 231, 233, 234, 234, 236, 236, 236, 243, 254, 254, 254, 255, 259, 259, 271, 271, 277, 277, 285, 286, 290, 317]}, "(ζ, ζ, 0)": {"ζ = 0": [0, 0, 0, 95, 95, 95, 109, 109, 109, 161, 161, 161, 162, 162, 165, 174, 174, 205, 205, 205, 209, 209, 216, 216, 216, 227, 233, 233, 244, 244, 244, 248, 248, 263, 264, 264, 270, 270, 270, 282, 282, 282, 288, 309, 347], "ζ = 1/2*": [63, 64, 82, 96, 104, 117, 124, 124, 139, 146, 150, 156, 160, 166, 173, 178, 189, 191, 204, 214, 215, 217, 218, 220, 222, 227, 230, 233, 234, 241, 245, 246, 249, 251, 254, 254, 259, 264, 265, 266, 277, 293, 310, 312, 333], "ζ = 1": [71, 71, 78, 78, 90, 121, 121, 134, 134, 139, 148, 165, 165, 171, 181, 192, 192, 194, 200, 207, 207, 208, 220, 231, 233, 234, 234, 236, 236, 236, 243, 254, 254, 254, 255, 259, 259, 271, 271, 277, 277, 285, 286, 290, 317]}, "(ζ, ζ, ζ)": {"ζ = 0": [0, 0, 0, 95, 95, 95, 109, 109, 109, 161, 161, 161, 162, 162, 165, 174, 174, 205, 205, 205, 209, 209, 216, 216, 216, 227, 233, 233, 244, 244, 244, 248, 248, 263, 264, 264, 270, 270, 270, 282, 282, 282, 288, 309, 347], "ζ = 1/4*": [45, 45, 66, 99, 99, 106, 112, 122, 122, 154, 156, 156, 166, 166, 170, 170, 174, 206, 206, 209, 209, 213, 217, 219, 224, 224, 232, 232, 241, 245, 245, 246, 246, 250, 257, 257, 262, 266, 266, 270, 285, 285, 306, 315, 344], "ζ = 1/2": [64, 64, 88, 114, 115, 115, 115, 115, 138, 149, 160, 160, 169, 169, 173, 173, 175, 197, 197, 197, 209, 209, 218, 224, 227, 227, 234, 234, 234, 240, 240, 244, 244, 253, 256, 257, 257, 261, 269, 269, 280, 280, 305, 330, 336]}}, "density_of_states": {"bin_width_cm-1": 20, "percent_of_modes": [0, 0, 1, 4, 5, 5, 5, 7, 8, 5, 11, 14, 17, 9, 4, 4, 2, 0]}, "mean_frequency_cm-1": 204, "mean_frequency_by_element_cm-1": {"Ca": 186, "Hf": 110, "S": 228}, "debye_temperature_of_the_mean_frequency_K": 391, "widest_gap_cm-1": 0, "zero_point_energy_meV_per_atom": 37.9, "vibrational_free_energy_meV_per_atom": {"50 K": 38, "100 K": 35, "200 K": 21, "298 K": -4, "600 K": -121, "1000 K": -335}, "vibrational_entropy_J_per_K_mol_atoms": {"50 K": 1.8, "100 K": 7.6, "200 K": 19.5, "298 K": 28.3, "600 K": 44.9, "1000 K": 57.5}, "isochoric_heat_capacity_J_per_K_mol_atoms": {"50 K": 4.3, "100 K": 13.0, "200 K": 20.7, "298 K": 22.9, "600 K": 24.4, "1000 K": 24.7}, "isochoric_specific_heat_at_298_K_J_per_g_K": 0.508, "mean_on_site_force_constant_N_per_m": {"Ca": 91, "Hf": 174, "S": 105}, "rms_displacement_along_one_axis_at_298_K_Å": {"Ca": 0.092, "Hf": 0.082, "S": 0.087}, "rms_displacement_along_one_axis_at_0_K_Å": {"Ca": 0.051, "Hf": 0.033, "S": 0.051}}, "ground_state": {"method": "r²SCAN", "program": "dft", "energy_above_hull_meV_per_atom": 0, "magnetic_order": "none"}, "notes_on_the_results": {"notes": ["The zone's boundary is listed only where a wave doubles the cell. The softest mode there has 65% of its kinetic energy on Hf, 22% on S and 12% on Ca, and moves the atoms mostly across the wavevector. Hf moves furthest.", "The spectrum has no gap wider than 6 cm⁻¹."]}, "run_times": {"this_property": ["r²SCAN single point (15 atoms, 4×4×4 k-mesh): 16 s on 4 vCPUs (AMD EPYC).", "r²SCAN single point, 17 runs: from 7 s (15 atoms, 4×4×4 k-mesh) to 24 s (30 atoms, 32 k-points) on 16 vCPUs (AMD EPYC), summing to 4.8 min.", "r²SCAN DFPT permittivity and Born charges with their ground state (15 atoms, 4×4×4 k-mesh, further k-points of its own for the field's response): 13 s on 16 vCPUs (AMD EPYC).", "phonopy, phonon spectrum and thermal properties from given force constants (15 atoms): 3 s on 4 vCPUs (AMD EPYC).", "phonopy, phonon density of states from given force constants (15 atoms): 2 s on 4 vCPUs (AMD EPYC).", "phonopy, phonon dispersion from given force constants (15 atoms): 2 s on 4 vCPUs (AMD EPYC).", "Together these used 82 vCPU-minutes."]}}